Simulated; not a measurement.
{"molecule": "RhI3", "what": "The cross section and rate for the ionisation of rhodium triiodide by electrons, with its polarisability, in the gas", "formula": "I3Rh", "about": "Each species is calculated as one molecule in vacuum, in its lowest form found. Molecules are chosen to fill series, and some have never been made.", "series": ["The ions of MI3, in the gas", "The ions of RhX3, in the gas", "The ions of RhIₙ, in the gas"], "method": {"structure": "The lowest form found of the neutral, a singlet, from starts that the learned potential OrbMol-v2 proposed. It was relaxed in ωB97X-D3(BJ), in PySCF.", "cross_section": "The binary-encounter-Bethe (BEB) model of Kim and Rudd (Phys. Rev. A 50, 3954), a formula with no fitted constant, on the binding and kinetic energies of Hartree–Fock orbitals from PySCF 2.15.1. Those are in def2-TZVP. The level with the largest share (50%) of the orbital that ωB97X-D3(BJ)'s ion lacks is moved to ωB97M-V's vertical ionisation energy, as is any that lies above that, and the others keep Hartree–Fock's energies, which are often too deep. The rates depend strongly on those levels, so they're rougher than the peak. It's the total over all the ions that a collision gives, but leaves out excitation followed by autoionisation. Orbitals of like energies are listed together. Atoms beyond Ne have that basis uncontracted, and SBKJC core potentials, after Huo and Kim (Chem. Phys. Lett. 319, 576). Ionisation from those cores is left out.", "on_G₀W₀'s_levels": "The same sum, on ωB97X-D3(BJ)'s orbitals in that basis, with their binding energies from PySCF's G₀W₀ (density-fitted, by analytic continuation), and with no level moved. Each estimates a band of the photoelectron spectrum, without spin–orbit coupling, though beyond about 20 eV a real band often breaks up into satellites. Levels that DFT puts deeper than 40 eV only keep DFT's energies, and are marked so. A level's make-up is Löwdin's, in the free atoms' orbitals.", "dipole_and_polarisability": "ωB97M-V without its VV10 term, in PySCF, with all electrons in x2c-TZVPPall and diffuse functions. The polarisability is the electronic part alone, from the dipole in small static fields."}, "checks_against_measurements": ["On 1 measured peak cross section of a transition metal's compound, BEB on Hartree–Fock's levels is off by 0.30 Å² (2.0%), but that is too few to judge. BEB on G₀W₀'s levels is off by 9.7%.", "The rates, and the cross sections away from the peak, aren't checked.", "On 23 measured first photoelectron bands of transition metals' compounds (mostly closed shells), G₀W₀ is off by a mean of 0.25 eV (2.6%) and at most 0.7 eV, which passes the limit of 5% that was set beforehand. Their deeper levels aren't checked.", "On 16 measured polarisabilities (of hydrides, halides, three metallocenes and OsO4), ωB97M-V is off by a mean of 0.31 Å³ (3.6%), which passes the limit of 6% that was set beforehand, as do its trends. It had no case like this one, so this counts as unchecked."], "doubts": ["Some of these results are doubtful; see the notes after them."], "vertical_ionisation_energy_eV": {"ωB97M-V": 8.81, "PBE0-D3(BJ)": 8.5, "r²SCAN-D4": 8.29, "B2GP-PLYP-D3(BJ)": 9.15, "CCSD(T)": 8.54}, "Hartree–Fock_orbitals_[binding_eV,kinetic_eV,electrons]": [[9.5, 14.6, 2], [9.9, 19.2, 4, "moved to the ionisation energy"], [10.5, 20.9, 4], [10.6, 23.7, 2], [12.3, 14.8, 2], [12.7, 34.3, 4], [15.1, 64.5, 2], [15.4, 65.5, 4], [24.1, 12.4, 4], [24.8, 10.2, 2], [66.9, 65.1, 6], [104.4, 43.2, 2]], "BEB_cross_section_Å²": {"10 eV": 0.69, "12 eV": 2.72, "15 eV": 6.35, "20 eV": 11.4, "30 eV": 16.9, "50 eV": 20.3, "70 eV": 20.2, "100 eV": 18.8, "200 eV": 14.1, "500 eV": 7.95, "1000 eV": 4.75}, "its_peak": {"eV": 58, "Å²": 20.4}, "BEB_rate_coefficient_for_Maxwellian_electrons_m³_per_s": {"kT = 2 eV": {"value": 1.3e-15, "with_the_methods'_highest_and_lowest_ionisation_energies": [1.1e-15, 1.6e-15]}, "kT = 3 eV": {"value": 8.4e-15, "with_the_methods'_highest_and_lowest_ionisation_energies": [7.8e-15, 9.6e-15]}, "kT = 5 eV": {"value": 4.4e-14, "with_the_methods'_highest_and_lowest_ionisation_energies": [4.2e-14, 4.8e-14]}, "kT = 10 eV": {"value": 1.8e-13, "with_the_methods'_highest_and_lowest_ionisation_energies": [1.8e-13, 1.9e-13]}}, "on_G₀W₀'s_levels": {"G₀W₀_levels_[binding_eV,kinetic_eV,electrons,make-up]": [[9.0, 33.5, 4, "76% I 5p, 24% Rh 4d"], [9.1, 14.9, 2, "100% I 5p"], [9.2, 39.9, 2, "61% I 5p, 36% Rh 4d"], [9.8, 20.8, 4, "87% I 5p"], [11.8, 15.0, 2, "86% I 5p"], [11.9, 38.5, 4, "52% I 5p, 44% Rh 4d"], [11.9, 47.7, 6, "67% Rh 4d, 33% I 5p"], [20.9, 12.5, 4, "94% I 5s"], [21.5, 10.4, 2, "85% I 5s"], [58.1, 65.2, 6, "99% Rh 4p", "DFT's"], [91.5, 43.8, 2, "99% Rh 4s", "DFT's"]], "BEB_cross_section_Å²": {"10 eV": 0.741, "12 eV": 2.99, "15 eV": 7.3, "20 eV": 12.6, "30 eV": 18.9, "50 eV": 22.6, "70 eV": 22.5, "100 eV": 21.0, "200 eV": 15.8, "500 eV": 8.9, "1000 eV": 5.31}, "its_peak": {"eV": 59, "Å²": 22.8}, "BEB_rate_coefficient_for_Maxwellian_electrons_m³_per_s": {"kT = 2 eV": 1.4e-15, "kT = 3 eV": 9.5e-15, "kT = 5 eV": 4.9e-14, "kT = 10 eV": 2.1e-13}, "agreement": "Its first level, at 8.96 eV, is 1% below ωB97M-V's vertical ionisation energy without its spin–orbit shift. Its peak is 11% above that on Hartree–Fock's levels, and its rate at kT = 3 eV is 13% above theirs."}, "in_ωB97M-V": {"dipole_moment_D": 1.59, "mean_polarisability_Å³": 21.6}, "atoms_in_ωB97X-D3(BJ)_Å": "Rh 0.000 0.000 0.000; I 0.264 -2.222 -0.992; I -2.206 0.451 -0.960; I 1.277 1.223 -1.693", "notes_on_the_results": {"doubts": ["The methods disagree on the spin of RhI3: the triplet is lower in r²SCAN-D4, by up to 0.04 eV. The relaxed RhI3 is taken as the singlet in every method.", "In the reference determinant of B2GP-PLYP-D3(BJ), RhI3⁺ at the neutral's structure is a mixture of spins (⟨S²⟩ is 1.31, against 0.75 for a pure doublet), which makes B2GP-PLYP-D3(BJ) less sure.", "In B2GP-PLYP-D3(BJ), RhI3⁺ at the neutral's structure slid away from the electronic state that it started in."]}, "run_times": ["ωB97X-D3(BJ) relaxations of a neutral species, with its vibrations, and its single points in four functionals and with spin–orbit coupling, and its ions at that structure, its Hartree–Fock orbitals and its dipole in small fields, in PySCF (4 atoms): 1,387 s on 8 vCPUs (AMD EPYC).", "ωB97X-D3(BJ) single points of a neutral and its cation, with the neutral's Hartree–Fock orbitals and G0W0 levels, in PySCF (4 atoms): 170 s on 8 vCPUs (Intel Xeon)."]}